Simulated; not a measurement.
{"formula": "Hf2Co2Pt2ZnAl", "space_group": "P-4m2", "property": "orbital make-up of the electronic states", "method": {"name": "r²SCAN, with Löwdin's projections of the states", "program": "our DFT code", "known_error": "In our tests on 61 crystals, our DFT code and VASP agreed within 0.05 eV on a centre and 1 point on a share nine times in ten, but another choice of orbitals often changes a share by 10 to 60% of itself, and typically moves a centre by 0.1 eV, or by 0.3 for an early metal's d and 0.7 for a metal's p."}, "notes": ["Our DFT code projects the states on free atoms' orbitals, made orthogonal by Löwdin's method, and our own script averages over energy, so counts and shares are approximate.", "A shell's centre is the mean energy of the middle 80% of its filled states, over all its element's atoms, and its marks are the means around their 10% and 90% points. Its count includes its share of the bonds, so a formally empty shell has one too.", "In our tests against measurement (in arXiv:1505.05245 and arXiv:2007.11150), r²SCAN put the d states of Zn and Cd 1.6 to 3.2 eV too high.", "Energies are from the Fermi level, and states are counted down to −12 eV, or −17 for Hf 5d, Zn 3d and Al 3p. A shell may have gaps between its marks, so its centre is a mean and needn't be a level. Weight in a distant band can pull a mark far out, and the centre too.", "Densities of states are of both spins, and are converged to about 5%, except beside narrow peaks and in dips. Those at the Fermi level are averaged over about 0.1 eV, so beside a steep edge they take in its tail.", "The rest of the states lies in shells that aren't named, such as most elements' outer s, or in no orbital, as between the atoms. Most metals' empty p shells aren't projected on, so their neighbours' counts and shares take in part of that weight.", "These states are calculated without spin–orbit coupling, which would split Hf 5d and Pt 5d.", "The remaining notes are on the crystal's structure and ground state.", "r²SCAN puts the magnetic metals Cr, Fe and Co too low in energy beside many of their compounds, so one that has been made can seem unstable, most of all where that element is among its competing phases.", "r²SCAN can give a metal moments that are too large, or that the real one lacks, and can choose the wrong order."], "structure": {"cell": {"a": 4.418, "c": 6.239}, "sites": [["Hf", "1a", 0, 0, 0], ["Hf", "1c", 0.5, 0.5, 0.5], ["Co", "2g", 0, 0.5, 0.2505], ["Pt", "2g", 0, 0.5, 0.7444], ["Zn", "1b", 0.5, 0.5, 0], ["Al", "1d", 0, 0, 0.5]], "relaxed_in": "r²SCAN", "starting_structure": "a calculated one from the Open Quantum Materials Database"}, "values": {"filled_shells": {"Hf 5d": {"electrons_per_atom": 3.3, "centre_eV": -3.23, "lower_mark_eV": -6.4, "upper_mark_eV": -0.8}, "Co 3d": {"electrons_per_atom": 7.8, "centre_eV": -2.4, "lower_mark_eV": -4.2, "upper_mark_eV": -1.3}, "Pt 5d": {"electrons_per_atom": 8.9, "centre_eV": -4.48, "lower_mark_eV": -6.0, "upper_mark_eV": -2.6}, "Zn 3d": {"electrons_per_atom": 10.0, "centre_eV": -7.38, "lower_mark_eV": -7.5, "upper_mark_eV": -6.6}, "Al 3p": {"electrons_per_atom": 2.6, "centre_eV": -3.86, "lower_mark_eV": -6.8, "upper_mark_eV": -1.0}}, "states_at_the_fermi_level_per_eV_per_atom": 0.27, "mean_states_per_eV_per_atom_in_ranges_from_the_fermi_level": {"−1.5 to 0 eV": 0.55, "−0.3 to 0 eV": 0.27, "0 to 0.3 eV": 0.31, "0 to 1.5 eV": 0.45}, "shares_at_the_fermi_level_percent": {"Hf 5d": 39, "Co 3d": 20, "Pt 5d": 13, "Al 3p": 8, "the rest": 19}, "states_at_the_fermi_level_per_eV_per_atom_of_its_element": {"Hf 5d": 0.43, "Co 3d": 0.22, "Pt 5d": 0.14, "Zn 3d": 0.007, "Al 3p": 0.18}}, "ground_state": {"method": "r²SCAN", "program": "our DFT code", "energy_above_hull_meV_per_atom": 19, "magnetic_order": "antiferromagnetic"}, "notes_on_the_results": {"notes": ["Within 1.5 eV of the Fermi level the density of states, per eV and atom and averaged over about 0.1 eV, is highest (1.11) at −1.45 eV. Within 1.5 eV of the Fermi level it is lowest (0.24) at +0.55 eV."]}, "run_times": {"this_property": ["Our DFT code, r²SCAN single point with density of states (16 atoms, 6×6×6 k-mesh, 11×11×11 k-mesh for the density of states, spin-polarised): 2.7 min on 16 vCPUs (AMD EPYC)."]}}